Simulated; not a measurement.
{"formula": "SrMo2O5(SeO3)2", "space_group": "P-1", "property": "pair of antisites", "of": {"defect": "Mo and Sr on each other's sites", "charge": 0}, "method": {"name": "r²SCAN+rVV10 supercell, relaxed in a fixed cell", "program": "dft", "known_error": "It wasn't checked against measurement; in our tests larger cells changed it by up to 0.52 eV, and may change it by more where the two atoms aren't neighbours or leave their sites."}, "notes": ["Two nearby atoms of unlike elements, from among Mo and Sr, were exchanged in a supercell of 96 atoms that repeats every 10.7 Å, and all atoms were relaxed in the fixed cell.", "Only the neutral defect was calculated, though in a crystal with a gap a charged one may cost less.", "An element's sites are numbered in the order in which the structure lists them.", "The remaining notes are on the crystal's structure and ground state.", "The gap in r²SCAN+rVV10 is typically 20 to 30% too narrow, by our tests."], "structure": {"cell": {"a": 7.782, "b": 8.14, "c": 8.801, "alpha": 83.16, "beta": 65.33, "gamma": 66.4}, "sites": [["Sr", "2i", 0.0748, 0.2241, 0.4748], ["Mo", "2i", 0.2232, 0.9664, 0.0503], ["Mo", "2i", 0.2301, 0.3736, 0.8031], ["Se", "2i", 0.256, 0.5508, 0.1455], ["Se", "2i", 0.2687, 0.7699, 0.6843], ["O", "2i", 0.0984, 0.5217, 0.0647], ["O", "2i", 0.1063, 0.9027, 0.8713], ["O", "2i", 0.1199, 0.7809, 0.1948], ["O", "2i", 0.14, 0.6293, 0.7153], ["O", "2i", 0.1703, 0.4846, 0.3384], ["O", "2i", 0.1864, 0.8967, 0.5476], ["O", "2i", 0.2335, 0.1691, 0.9248], ["O", "2i", 0.2598, 0.0296, 0.2091], ["O", "2i", 0.2769, 0.2803, 0.6176], ["O", "2i", 0.4506, 0.802, 0.9293], ["O", "2i", 0.4537, 0.3881, 0.7779]], "relaxed_in": "r²SCAN+rVV10", "starting_structure": "a measured one from the Crystallography Open Database"}, "values": {"energy_to_exchange_two_nearby_atoms_eV": 3.37}, "ground_state": {"method": "r²SCAN+rVV10", "program": "dft", "energy_above_hull_meV_per_atom": 0, "magnetic_order": "none"}, "notes_on_the_results": {"notes": ["The cheapest pair is Mo1–Sr (4.00 Å), whose exchange takes 3.37 eV.", "The mean distance to the atoms that were nearest to each site goes from 1.77 to 2.55 Å with Sr on Mo1's site (3 O, which end at 2.33 to 2.69 Å) and from 2.60 to 2.25 Å with Mo on Sr's site (8 O, which end at 1.71 to 3.28 Å). Those atoms are each site's nearest before the swap, and needn't be so afterwards. The distances that shorten by 0.4 Å or more, to under 3.6 Å, are 1 Mo–O from 2.51 to 1.71 Å, 4 Mo–O from 2.59 to 1.96 Å, 1 O–Se from 2.80 to 1.66 Å, 1 Mo–O from 2.67 to 2.13 Å, 1 O–Sr from 3.86 to 2.80 Å, 1 O–Sr from 3.64 to 2.82 Å and 23 more, which may include new bonds. In all, 1 Mo, 1 Sr and 4 O move by 0.6 to 1.4 Å.", "The crystal's gap in r²SCAN+rVV10 is 2.75 eV, and the swap leaves 2.0 empty states in it, about 1.8 eV above the valence band. Further empty levels lie down to about 0.2 eV under the conduction band, and its filled levels lie up to about 0.2 eV above the valence band.", "A learned potential (PET-OMat) gave DFT its first guess, and found no other low minimum by pushing the atoms around this pair, leaving aside any in which it goes back. Further pairs were relaxed only with that potential, which puts Mo2–Sr (4.03 Å), Mo2–Sr (4.36 Å) and Mo1–Sr (4.30 Å) higher, though it can misrank them."]}, "run_times": {"this_property": ["The learned potential PET-OMat, relaxations of a supercell with an antisite pair (96 atoms, 4 defect positions): 4.6 min on 16 vCPUs (AMD EPYC).", "r²SCAN+rVV10 relaxation in a fixed cell, 2 runs (96 atoms, 8 k-points): 49 s (7 steps) and 1.7 min (8 steps) on 16 vCPUs.", "r²SCAN+rVV10 single point, 5 runs: from 6 s (32 atoms, 36 k-points) to 37 s (96 atoms, 8 k-points, spin-polarised) on 16 vCPUs, summing to 1.9 min.", "Together these used 2.4 vCPU-hours.", "Its runs, timed or not, include those on the perfect crystal."]}}